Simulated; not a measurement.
{"formula": "ZrTe2", "space_group": "P-3m1", "property": "vacancy", "of": {"defect": "Te vacancy", "charge": 0}, "method": {"name": "r²SCAN+rVV10 supercell, relaxed in a fixed cell", "program": "dft", "known_error": "In 25 pure metals the vacancy's energy was 0.3 eV from the measured one on average and up to 1.1 eV off; no alloy or metallic compound was checked, and of magnetic compounds only two oxides, whose O vacancies were 0.3 and 0.9 eV too high."}, "notes": ["It is in a supercell of 54 atoms that repeats every 12.0 Å.", "In the compound the chemical potential of Te is at most its element's, and wherever it is lower, the vacancy costs less by as much.", "The values leave out spin–orbit coupling."], "structure": {"cell": {"a": 3.991, "c": 6.723}, "sites": [["Zr", "1a", 0, 0, 0], ["Te", "2d", "1/3", "2/3", 0.2631]], "relaxed_in": "r²SCAN+rVV10", "starting_structure": "a calculated one from the Materials Project"}, "values": {"formation_energy_with_its_atom_put_in_its_element_eV": 2.79, "the_same_with_no_atom_moved_eV": 3.35, "element_as": "trigonal Te (space group P3_121)", "change_of_net_moment_muB": 0.0}, "ground_state": {"method": "r²SCAN+rVV10", "program": "dft", "energy_above_hull_meV_per_atom": 0, "magnetic_order": "none"}, "notes_on_the_results": {"notes": ["Relaxing moves the nearest atoms: 3 Zr by 0.30 Å outwards on average.", "A learned potential (PET-OMat) gave DFT its first guess, and found no other low minimum by pushing the atoms around this vacancy. From the undistorted crystal, DFT reached the same energy.", "The remaining notes are on the crystal's structure and ground state.", "Spin–orbit coupling takes the ground state's density of states at the Fermi level from 0.20 to 0.26 per eV per atom."]}, "run_times": {"this_property": ["The learned potential PET-OMat, relaxations of a supercell with a vacancy (53 atoms, 1 defect position): 22 s on 16 vCPUs (Intel Xeon).", "r²SCAN+rVV10 relaxation in a fixed cell, 3 runs (18 k-points): from 7.5 min (53 atoms, 5 steps) to 15 min (53 atoms, 6 steps) on 16 vCPUs (AMD EPYC), summing to 33 min.", "r²SCAN+rVV10 single point, 6 runs (53 atoms): from 2.0 min (18 k-points) to 8.8 min (18 k-points, spin-polarised) on 16 vCPUs (AMD EPYC), summing to 28 min.", "r²SCAN+rVV10 single point, 2 runs (3 atoms): 4 s (324 k-points) and 11 s (2,250 k-points) on 4 vCPUs (AMD EPYC).", "Together these used 16 vCPU-hours.", "Its runs, timed or not, include those on the perfect crystal, but not any shared ones behind its element's energy."]}}